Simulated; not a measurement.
{"formula": "KNaCeBr6", "space_group": "P4_2nm", "property": "band gap", "method": {"name": "HSE06, without phonons or spin–orbit coupling, but for the values that name the coupling", "program": "dft", "known_error": "In our three tests on gaps that end in an empty f level, HSE06 without spin–orbit coupling lay 0 to 1.1 eV above the measured optical gap."}, "notes": ["The remaining notes are on the crystal's structure and ground state.", "r²SCAN leaves the 4f electron of trivalent Ce at the Fermi level, which can make an insulator a metal. A partly filled 4f shell has several states in r²SCAN, and a calculation can end in one that is up to 0.1 eV per atom above the lowest."], "caution": "The crystal's structure or ground state is in some doubt; see the notes after the results.", "structure": {"cell": {"a": 7.007, "c": 13.28}, "sites": [["K", "2a", 0, 0, 0], ["Na", "2a", 0, 0, 0.3315], ["Ce", "2a", 0, 0, 0.6647], ["Br", "4c", 0.1839, 0.1839, 0.5056], ["Br", "4c", 0.2027, 0.2027, 0.81], ["Br", "4c", 0.2194, 0.2194, 0.1769]], "relaxed_in": "r²SCAN+rVV10", "starting_structure": "a calculated one from the Alexandria database"}, "values": {"band_gap_eV": 2.31, "gap_type": "indirect, but nearly direct", "valence_top_at": "Γ", "conduction_bottom_at": "R", "least_direct_gap_eV": 2.32, "least_direct_gap_at": "Γ", "band_gap_with_spin_orbit_eV": 2.23}, "ground_state": {"method": "r²SCAN+rVV10", "program": "dft", "energy_above_hull_meV_per_atom": 41, "band_gap_eV": 1.17, "magnetic_order": "none"}, "notes_on_the_results": {"notes": ["The gap with spin–orbit coupling is HSE06's, less the 0.08 eV that the coupling takes from the gap in r²SCAN on this structure.", "The remaining notes are on the crystal's structure and ground state.", "Its Ce comes out tetravalent, with no moment, which is doubtful in a compound without N, O, F or Cl: in our tests Ce was trivalent in all 30 such compounds that had a gap and a measured structure, though most of their formulas ask for that. So the real crystal, if it exists, may have moments on Ce, and then a narrower gap or none, whatever the method's usual error."]}, "run_times": {"this_property": ["HSE06 single point with band energies (18 atoms, 32 k-points, bands at 1 k-point): 2.4 min on 32 vCPUs (Intel Xeon).", "r²SCAN single point, 2 runs (18 atoms): 22 s (16 k-points) and 32 s (64 k-points) on 4 vCPUs (Intel Xeon).", "r²SCAN single point with band energies (18 atoms, 16 k-points, bands at 30 k-points): 19 s on 16 vCPUs (Intel Xeon).", "r²SCAN single point with band energies (18 atoms, 16 k-points, bands at 12 k-points): 21 s on 4 vCPUs (Intel Xeon).", "r²SCAN+SOC single point with band energies (18 atoms, 16 k-points, with a search for the band edges over many further k-points): 2.0 min on 16 vCPUs (Intel Xeon).", "Together these used 2.0 vCPU-hours.", "Of these, the runs added for a study of the band edges with spin–orbit coupling (methods run: r²SCAN, r²SCAN+SOC) used 42 vCPU-minutes.", "A calculation may also rest on runs that weren't added for it."]}}